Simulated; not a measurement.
{"step": "Si2H6* → SiH3SiH2* + H*", "covered_by": "Si*, 25 in the cell, or 15.8 a nm²", "face": "PtSi(011)", "about": "Part of a network of reactions for the thermal atomic layer deposition of PtSi on itself. The slab was cut from the crystal at rev-vdW-DF2's lattice (a = 5.657, b = 3.626, c = 5.967 Å), and is 8.2 Å thick, with its lowest 50% of atoms held and Si outermost. In rev-vdW-DF2 it had the lowest surface energy of 37 endings of 9 low-index faces that aren't polar, each in its smallest cell, at chemical potentials midway between those of the film's equilibria with its two neighbouring solids. In rev-vdW-DF2's tests of this slab with Cl, CO and an adatom, a finer k-mesh than the energies' moved an energy of adsorption by up to 0.02 eV (1.4%), and more held layers by 0.11 eV (9.7%), where the percentages are of those energies' mean size.", "method": "Plane-wave PAW DFT in our DFT code. rev-vdW-DF2 made the structures and vibrations, from starts that learned potentials proposed, and r²SCAN+rVV10, optB88-vdW and RPBE are single points on those structures. optB88-vdW is close kin to rev-vdW-DF2, so their agreement shows little. RPBE has no dispersion, so it binds large fragments too weakly, to the slab and to each other. A star marks what is adsorbed. Energies are electronic, with no zero-point energy unless they say so. PET-MAD ran with D3 dispersion. The slab is Pt48Si48, with its lowest 48 atoms held, in a cell of 1.58 nm² by 27.5 Å, with a dipole correction. Its k-mesh is 2×2 shifted for structures and 2×2 shifted for energies, which are extrapolated from a Gaussian smearing of 0.2 eV. Each energy had a search for lower electronic states. rev-vdW-DF2's also tested for a magnet, and the other methods have spin only where it found one. In a bond or a structure the slab's atoms are marked (s) and the layer's (l), and z is from the slab's highest atom under the layer alone. Atoms count as bonded within 1.22 times the sum of their covalent radii plus 0.1 Å, and hollows of different stacking aren't told apart. Wavenumbers are with the slab held still, so by the reduced mass the stretch of a bond to one of its atoms is too low, by up to about half where that atom is much the lighter. The layer is held still too, so the stretch of a heavy atom's bond to one of its light atoms can be several times too low. The layer serves as the surface. Its atoms stay near their places in the lowest arrangement found in which all touch the slab, and none of the slab's moves by over about 1.8 Å. Each energy is taken against that layer alone. Whatever the equation names is added to the whole layer. Whether such a layer would form, or last at a process's temperature, isn't tested here. Each reactant and product is at its lowest found, in a cell of its own with the whole layer. But Si2H6* was sought by landing the free molecule, so a lower form may lie behind a barrier. A path may pass through such a form, and the values still count from the given one.", "the_layer_alone_in_rev-vdW-DF2": {"copies_by_their_bonds": {"Si to 1 Pt and 1 Si": 13, "Si to 1 Si": 7, "Si to 1 Pt and 2 Si": 2, "Si to 2 Pt and 1 Si": 2, "no bond to the slab": 1}, "contacts_of_bonding_length_between_copies": {"Si–Si": 39}, "it_rebuilds_the_face": "It moves atoms of the slab by up to about 0.8 Å."}, "search": "The learned potential PET-MAD began 18 scans and 40 guesses with the bonds half made, and refined the lowest. DFT tried 3 of its lowest paths, and a lower one may exist. Moves between sites are taken to be faster than the step.", "known_errors": ["Against 15 barriers of small molecules on Ru, Rh, Ir and NiAl, derived from measurements (three are those of functionals that match molecular beams, one of them RPBE), the mean absolute error was 0.41 eV (46% of the mean size) in rev-vdW-DF2, 0.50 (55%) in r²SCAN+rVV10, 0.35 (39%) in optB88-vdW and 0.16 (18%) in RPBE. On average rev-vdW-DF2 put the 7 from the gas 0.56 eV (77%) too low, the 5 splittings on the surface 0.29 eV (31%) too low and the 3 recombinations 0.28 eV (22%) too high. In rev-vdW-DF2, 29 differences between them of over 0.2 eV (0.87 on average) were 58% off, and 86% had the right sign. So rev-vdW-DF2 missed our pass mark (0.2 eV and 25%, with differences under 50% off and 85% right in sign). RPBE met it. Trends between faces are barely tested. No measured case had a halogen, a precursor or a large ligand, or was on Mo or a silicide.", "That check is of clean faces. Among spectators only two values were checked, water's binding among O on Ru and CO's barrier to burning among O on Rh (with 0.44 of a layer, against the measured 0.5), and the mean absolute error was 0.18 eV (20% of the mean size) in rev-vdW-DF2, 0.33 (37%) in r²SCAN+rVV10, 0.18 (21%) in optB88-vdW and 0.27 (30%) in RPBE. These are too few for a pass.", "A lower arrangement may exist. A fragment that is no step's reactant has seldom had such a start.", "Of 161 random states and tops on covered faces, a search twice as long from another seed found one lower by over 0.1 eV for 29 (18%), by 1.12 eV at most, and only a higher one for 25. It found one for 1 of the 2 that had none.", "In 14 random cases with no spin in the narrower cells, VASP's r²SCAN+rVV10 gave the saddles' heights over their two ends within 0.008 eV of this program's on average (1.0% of their mean size), and 0.04 eV at worst."], "outcome": "The top is a saddle that was converged on DFT's forces, with a negative curvature along its mode. DFT relaxations from its two sides gave the structures before and after it. Those could stop at 0.05 eV/Å, so either may be a shelf and no true minimum.", "top_above_the_reactants_eV": {"covered": {"rev-vdW-DF2": 0.66, "r²SCAN+rVV10": 0.65, "optB88-vdW": 0.73, "RPBE": 0.67, "range": "0.08 eV, 12% of their mean size (0.08 eV without RPBE)"}, "clean": {"rev-vdW-DF2": 0.25, "r²SCAN+rVV10": 0.18, "optB88-vdW": 0.33, "RPBE": 0.28}}, "top_above_the_free_molecule_eV": {"covered": {"rev-vdW-DF2": 0.24, "r²SCAN+rVV10": 0.25, "optB88-vdW": 0.23, "RPBE": 0.89, "range": "0.66 eV, 164% of their mean size (0.02 eV without RPBE)", "signs": "agree"}, "clean": {"rev-vdW-DF2": -0.1, "r²SCAN+rVV10": -0.19, "optB88-vdW": -0.11, "RPBE": 0.49}}, "top_above_the_products_eV": {"covered": {"rev-vdW-DF2": 1.98, "r²SCAN+rVV10": 1.95, "optB88-vdW": 2.28, "RPBE": 1.78, "range": "0.50 eV, 25% of their mean size (0.33 eV without RPBE)"}, "clean": {"rev-vdW-DF2": 1.65, "r²SCAN+rVV10": 1.9, "optB88-vdW": 1.67, "RPBE": 1.64}}, "reaction_energy_eV": {"covered": {"rev-vdW-DF2": -1.32, "r²SCAN+rVV10": -1.29, "optB88-vdW": -1.55, "RPBE": -1.12, "range": "0.43 eV, 33% of their mean size (0.26 eV without RPBE)", "signs": "agree"}, "clean": {"rev-vdW-DF2": -1.4, "r²SCAN+rVV10": -1.71, "optB88-vdW": -1.34, "RPBE": -1.36}}, "rise_of_the_top_from_the_clean_face_eV": {"rev-vdW-DF2": 0.34, "r²SCAN+rVV10": 0.43, "optB88-vdW": 0.34, "RPBE": 0.4, "range": "0.09 eV, 24% of their mean size (0.09 eV without RPBE)", "signs": "agree"}, "rates": {"about": "By transition-state theory, at kT/h over the highest in free energy of the top and the two sides, with no tunnelling, diffusion or count of equivalent paths. Where two fragments meet, a constant is per site, and is to be multiplied by both coverages. The adsorbate's atoms vibrate harmonically on a rigid slab, with imaginary modes and those under 50 cm⁻¹ raised to that, which understates the entropy of what is loosely bound. They leave out the layer's own vibrations and the entropy of its arrangements.", "°C": [200, 300, 400], "forward": {"rev-vdW-DF2_zero_point_change_to_the_top_eV": -0.05, "rev-vdW-DF2_prefactor_over_the_top_at_300_°C_per_s": "2.1e+11", "log10_rate_constant_per_s": {"rev-vdW-DF2": [4.8, 5.9, 6.7], "r²SCAN+rVV10": [4.9, 6.0, 6.8], "optB88-vdW": [4.1, 5.3, 6.2], "RPBE": [4.8, 5.9, 6.7], "range": [0.8, 0.7, 0.6], "range_without_RPBE": [0.8, 0.7, 0.6]}}, "backward": {"rev-vdW-DF2_zero_point_change_to_the_top_eV": -0.05, "rev-vdW-DF2_prefactor_over_the_top_at_300_°C_per_s": "2.4e+12", "log10_rate_constant_per_s": {"rev-vdW-DF2": [-8.3, -4.6, -2.1], "r²SCAN+rVV10": [-7.9, -4.3, -1.8], "optB88-vdW": [-11.4, -7.2, -4.3], "RPBE": [-6.1, -2.9, -0.6], "range": [5.3, 4.3, 3.7], "range_without_RPBE": [3.5, 2.9, 2.5]}}, "from_the_gas": {"about": "Of an ideal gas that is trapped at every collision, and then either leaves or takes this step, on 15 sites a nm².", "collisions_per_site_and_s_at_10_Pa": [10000.0, 9300.0, 8600.0], "log10_chance_per_collision": {"rev-vdW-DF2": [-6.1, -5.6, -5.2], "r²SCAN+rVV10": [-6.2, -5.6, -5.2], "optB88-vdW": [-6.0, -5.5, -5.1], "RPBE": [-13.1, -11.3, -10.0], "range": [7.1, 5.8, 4.9], "range_without_RPBE": [0.2, 0.1, 0.1]}}}, "in_rev-vdW-DF2": {"apart": {"Si2H6*": "no bond to the slab", "H*": "H to 1 Si", "SiH3SiH2*": "Si to 1 Si"}, "along_the_path": {"before": {"eV_against_the_top_on_the_structures_mesh": -0.6, "parting_Si1–H3_Å": 1.5, "bonded": "no bond to the slab"}, "top": {"eV_against_the_top_on_the_structures_mesh": 0.0, "parting_Si1–H3_Å": 1.68, "bonded": "Si to 1 Si; H to 1 Si"}, "after": {"eV_against_the_top_on_the_structures_mesh": -1.13, "parting_Si1–H3_Å": 2.72, "bonded": "Si to 1 Si; H to 1 Si"}}, "at_the_top": {"bonds_to_the_slab_Å": {"Si1–Si(l)": [2.71], "H3–Si(l)": [1.7]}, "own_bonds_Å": {"Si1–H2": 1.5, "Si1–H3": 1.68, "Si1–H4": 1.51, "Si1–Si5": 2.35, "Si5–H6": 1.5, "Si5–H7": 1.5, "Si5–H8": 1.49}, "bader_charge_e": -0.24, "bader_charges_e": {"Si1": 1.62, "H2": -0.64, "H3": -0.64, "H4": -0.64, "Si5": 1.99, "H6": -0.64, "H7": -0.65, "H8": -0.65}, "work_function_eV": {"the_layer_alone": 4.58, "with_it": 4.53}, "wavenumbers_cm-1": "212i 28 50 86 155 181 313 396 414 481 513 572 637 791 855 899 914 977 1472 2017 2082 2127 2139 2154", "structure_Å": "Si1 0.00 0.00 4.56; H2 0.69 -1.33 4.71; H3 -0.88 0.70 3.31; H4 -1.34 -0.26 5.22; Si5 1.07 1.81 5.60; H6 0.41 2.20 6.88; H7 1.02 2.98 4.66; H8 2.50 1.47 5.86; Si(l) 1.72 0.43 2.50; Si(l) -1.47 1.35 1.86"}}, "notes": ["Si2H6* is taken as it lands from the gas, with no full bond from its Si to the slab. A form with one may be much lower, and may be the one in which it lands on another face.", "In RPBE the reactant lies above the free molecule at this structure, so barriers and rates from that state mean little there."], "doubts": ["Some of these results are doubtful; see the notes after them."], "notes_on_the_results": {"doubts": ["H* moves distant atoms of the slab or the layer by up to 0.87 Å, so its energy may include a change of the face itself.", "In rev-vdW-DF2 1 of 5 starts of H* didn't stay as they were. The lowest of those moved an atom of the surface by 1.7 Å, 0.22 eV below the given state, which may be short-lived.", "SiH3SiH2* moves distant atoms of the slab or the layer by up to 0.87 Å, so its energy may include a change of the face itself."]}, "run_times": ["a search for a fragment's layers with the learned potential PET-MAD (124 atoms): 2,722 s on 16 vCPUs (AMD EPYC).", "anneals by molecular dynamics, and relaxations with a learned potential, and not DFT (121 atoms): 119 s on one shared H100.", "relaxations with a learned potential, and not DFT (121 atoms): 1 s on one shared H100.", "rev-vdW-DF2 relaxation of a slab in our DFT code, 5 runs (121 atoms): 138 to 566 s each on 16 vCPUs (AMD EPYC, Intel Xeon).", "rev-vdW-DF2 single point on a slab in our DFT code, with a search for lower electronic states, 4 runs (121 to 129 atoms): 43 to 455 s each on 16 vCPUs (AMD EPYC, Intel Xeon).", "a search for a fragment's poses with the learned potential PET-MAD (129 atoms): 308 s on 16 vCPUs (AMD EPYC).", "a search for a step's saddles with the learned potential PET-MAD (129 atoms): 1,462 s on 16 vCPUs (Intel Xeon).", "rev-vdW-DF2 search for a saddle and its ends in our DFT code, with the learned potential PET-MAD choosing the steps (129 atoms): 6,715 s on 16 vCPUs (Intel Xeon).", "r²SCAN+rVV10 single point on a slab in our DFT code, with a search for lower electronic states, 2 runs (121 to 129 atoms): 198 to 398 s each on 16 vCPUs (AMD EPYC, Intel Xeon).", "optB88-vdW single point on a slab in our DFT code, with a search for lower electronic states, 2 runs (121 to 129 atoms): 41 to 67 s each on 16 vCPUs (AMD EPYC, Intel Xeon).", "RPBE single point on a slab in our DFT code, with a search for lower electronic states, 2 runs (121 to 129 atoms): 52 to 62 s each on 16 vCPUs (Intel Xeon).", "rev-vdW-DF2 force constants of an adsorbate by finite differences in our DFT code, 2 runs (129 atoms): 1,651 to 1,991 s each on 16 vCPUs (Intel Xeon)."]}